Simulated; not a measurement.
{"material": "amorphous SiO₂/largely crystalline HfO₂ with an oxide layer of Ta, at 3.6×10¹⁴ cations/cm²", "family": "thinner and thicker dipole layers between amorphous silica and largely crystalline hafnia", "design": {"dopant": "Ta", "codopant": null, "share": 50, "cations": 4}, "added_cations_1e14_per_cm2": {"Ta": 3.63}, "method": "Learned potentials made this structure. NEP89 quenched the two films, and PET-MAD relaxed them, and then, with every mass set to 25 u, melted the middle of the stack at 5000 K, held it at 3200 K for 4.5 ps, cooled it to 1400 K in 9 ps and then to 100 K, and relaxed it. r²SCAN at 500 eV (PAW, Γ point, dipole correction) then relaxed it for up to 12 steps, towards 0.12 eV/Å. Atoms tagged 0 stayed where the potentials put them, and those tagged 2 moved as one body. The undoped stacks' and crystalline oxides' values were calculated beforehand in the DFT code, with the same PAW files. A threshold shift is the vacuum step of a blank, which is the same stack with a layer of HfO₂, less this stack's. The blank's layer has as many cations as this one. What HSE06 adds to the blank is taken from a blank with eight. No cell was tested for whether bonds still join the silica to the hafnia.", "check_against_measurements": "At this dose the method failed its check. With La, Al and Y, mean shifts from the blank were 0.165 V off, where predicting no shift gives 0.166, though the three came out in the measured order. From the stack with no layer, which wasn't the check's zero, they were 0.05 V off. The measured values were interpolated or scaled from other doses, and the other elements and quantities are unchecked at this one. Measured with Ta alone, in other stacks: about +0.1 V from a cap of unknown dose (Sato et al., VLSI Symposium 2008).", "limits": "There is no silicon channel, gate metal or fixed charge, and the layer was put at the interface by hand. The potentials have no explicit long-range electrostatics. PET-MAD's energies favour large dipoles more than r²SCAN's do, so it probably exaggerates differences between layers. The slab's free faces can set its gap. The melt's height is fixed by an assumed volume for each oxide, which the added thickness mostly repeats.", "note": "This is one small glass. Its step scatters from glass to glass by 0.6 to 1.2 V, depending on the layer, so only the mean of many is a prediction. A state's shares are as the DFT code divides it among the atoms, and another division would give other shares.", "zero_of_the_shifts": "The blank only adds HfO₂ to HfO₂, which should shift nothing, yet its vacuum step lies 0.21 ± 0.05 V from that of the stack with no layer, for an unknown cause. So the zero of these shifts is unsure by about that much, and those from the blank were mostly more negative than the measured ones.", "threshold_shift_of_all_cells_V": {"mean": -0.264, "standard_error": 0.068, "cells": 128, "mean_from_the_stack_with_no_layer": -0.051}, "r2SCAN": {"vacuum_step_hafnia_less_silica_eV": -1.791, "slab_gap_eV": 4.225, "highest_filled_state_shares": {"O": 0.96, "Si": 0.02, "Hf": 0.02, "Ta": 0.01}, "lowest_empty_state_shares": {"O": 0.39, "Si": 0.0, "Hf": 0.58, "Ta": 0.03}, "threshold_shift_V": 0.804, "largest_force_left_eV_per_angstrom": 0.116, "dopants": {"Ta": {"effective_coordination_number": 4.67, "oxygen_bond_angstrom": 1.91, "share_of_its_oxygens_on_Si": 0.47, "share_of_its_oxygens_on_Hf": 0.41}}, "Si_O_Si_bridges": 43, "oxygens_on_one_Si": 10, "O_O_bonds": 0}, "structure_from_the_learned_potentials": {"cell_angstrom": [10.5, 10.5, 28.0], "elements": "O O Si O O O O O O Si Si O Si Si Si O O O Si O O O Si O O O Si Si O O Si O O O Si O Si O O Si O O O O O Si O Si O Si Si O O Si Si Si O O O O O Si O O O O Si Si O O O O Hf Hf O Hf O O Hf O Hf O O Hf Hf O Hf O Hf O O O O O O Hf O O O O O Hf O Hf O O Hf Hf O O Hf O O O O O O O O O Hf O O O O Hf O O Hf Hf Hf O O Hf O Hf Hf O O O O O Hf O O O O O O O Ta Ta O O O Ta Ta O", "tags": "10000100011111010100010000011110100100011101110110011100100100010010101011121212111122212122221111112211112121212221212212112212111122222222112211111111111111", "positions_angstrom": [[5.346, 4.435, 10.169], [2.27, 1.735, 8.368], [4.449, 5.534, 6.17], [8.019, 7.15, 5.178], [8.524, 3.012, 6.402], [1.836, 4.404, 10.542], [5.318, 6.712, 5.429], [0.569, 9.319, 8.618], [6.514, 10.289, 7.668], [2.76, 0.68, 9.634], [0.861, 10.371, 12.276], [6.009, 8.807, 9.842], [9.896, 2.467, 12.472], [3.228, 0.357, 14.254], [6.81, 8.898, 8.485], [0.0, 8.296, 15.571], [5.598, 1.404, 5.805], [8.35, 9.024, 9.086], [6.651, 0.181, 6.07], [6.735, 7.722, 7.375], [9.37, 0.597, 7.821], [3.669, 2.738, 12.231], [8.494, 4.187, 7.515], [1.124, 5.967, 8.293], [9.398, 8.479, 6.868], [2.342, 7.92, 7.146], [1.857, 1.486, 6.78], [9.359, 4.067, 10.098], [4.165, 1.103, 10.395], [10.116, 0.877, 12.498], [6.888, 2.967, 13.327], [7.057, 4.287, 8.215], [6.133, 8.792, 12.576], [2.818, 5.676, 6.076], [5.484, 4.293, 8.56], [0.21, 5.582, 16.789], [4.62, 2.615, 6.303], [8.17, 0.663, 5.633], [8.886, 5.684, 7.098], [5.764, 7.997, 11.209], [0.278, 8.894, 12.643], [6.527, 6.571, 11.223], [1.88, 10.378, 6.548], [4.186, 7.833, 11.018], [9.887, 2.8, 10.901], [1.121, 5.729, 9.892], [4.791, 5.529, 7.765], [2.946, 7.154, 11.72], [4.367, 0.412, 13.046], [1.972, 9.331, 7.781], [1.638, 6.504, 6.827], [7.878, 4.348, 10.652], [0.682, 3.334, 13.009], [6.51, 4.961, 11.218], [9.27, 1.555, 6.498], [6.573, 7.714, 5.756], [10.072, 5.506, 10.303], [0.367, 1.914, 6.221], [4.869, 4.063, 5.57], [6.207, 1.922, 12.208], [4.868, 2.918, 7.904], [9.285, 6.987, 6.216], [3.149, 9.836, 8.773], [6.357, 4.405, 12.734], [9.59, 3.572, 8.543], [6.321, 9.27, 5.283], [4.677, 1.515, 11.882], [9.541, 9.507, 8.124], [1.688, 0.302, 10.872], [3.066, 2.214, 5.983], [1.737, 7.026, 10.638], [0.346, 6.641, 5.825], [5.01, 4.541, 18.568], [8.327, 4.745, 18.676], [10.112, 0.633, 19.134], [3.089, 0.8, 21.285], [6.612, 0.642, 19.161], [8.339, 9.892, 20.806], [5.025, 9.828, 18.749], [6.588, 7.487, 22.82], [10.319, 1.85, 17.384], [6.921, 3.488, 17.959], [10.096, 5.921, 19.185], [6.469, 1.848, 16.653], [10.088, 6.048, 21.296], [3.085, 4.674, 22.77], [8.342, 3.383, 22.393], [6.601, 0.163, 15.11], [4.84, 8.635, 22.391], [6.665, 8.615, 18.942], [1.34, 7.164, 21.004], [4.837, 1.918, 21.0], [4.839, 7.166, 21.002], [3.087, 9.924, 22.753], [8.202, 8.65, 17.032], [8.279, 9.956, 18.599], [4.964, 0.497, 17.128], [4.542, 2.89, 17.594], [8.382, 1.12, 17.147], [9.921, 8.678, 18.866], [10.087, 7.486, 22.819], [3.089, 6.047, 21.297], [3.096, 0.235, 19.049], [1.192, 4.632, 18.541], [4.473, 8.213, 17.701], [9.852, 3.45, 18.485], [6.588, 6.05, 21.294], [3.107, 1.531, 17.266], [10.093, 2.233, 22.813], [6.48, 2.795, 14.888], [8.339, 8.638, 22.391], [3.386, 5.667, 12.193], [8.344, 4.642, 20.814], [1.343, 1.918, 20.994], [1.334, 9.889, 20.806], [3.181, 1.574, 15.283], [6.591, 9.93, 22.763], [1.627, 7.874, 17.912], [4.844, 9.89, 20.807], [10.094, 4.676, 22.771], [1.2, 9.661, 18.722], [3.089, 2.23, 22.82], [6.556, 5.822, 19.197], [8.19, 6.122, 17.214], [4.834, 4.64, 20.814], [4.838, 3.383, 22.395], [1.714, 2.689, 18.225], [6.589, 4.676, 22.765], [3.156, 6.782, 17.081], [6.535, 7.335, 17.357], [9.87, 7.406, 17.281], [3.104, 5.6, 19.056], [8.337, 7.166, 21.002], [10.091, 0.798, 21.287], [6.589, 2.236, 22.816], [1.339, 8.633, 22.391], [6.589, 0.801, 21.288], [3.091, 7.484, 22.822], [10.088, 9.928, 22.762], [8.34, 1.917, 21.0], [2.311, 6.983, 15.328], [3.859, 9.532, 14.971], [1.342, 3.382, 22.392], [1.339, 4.638, 20.811], [5.043, 5.806, 17.066], [6.117, 7.848, 15.424], [0.299, 3.032, 15.77], [2.662, 4.324, 14.267], [2.578, 7.993, 13.015], [8.51, 2.844, 13.213], [5.679, 9.294, 14.393], [2.422, 4.057, 12.389], [1.816, 0.195, 13.554], [1.256, 0.366, 17.097], [0.339, 5.92, 13.938], [0.957, 7.684, 14.089], [1.124, 4.646, 15.312], [2.421, 4.764, 16.81]]}, "structure_after_r2SCAN": {"cell_angstrom": [10.5, 10.5, 28.0], "elements": "O O Si O O O O O O Si Si O Si Si Si O O O Si O O O Si O O O Si Si O O Si O O O Si O Si O O Si O O O O O Si O Si O Si Si O O Si Si Si O O O O O Si O O O O Si Si O O O O Hf Hf O Hf O O Hf O Hf O O Hf Hf O Hf O Hf O O O O O O Hf O O O O O Hf O Hf O O Hf Hf O O Hf O O O O O O O O O Hf O O O O Hf O O Hf Hf Hf O O Hf O Hf Hf O O O O O Hf O O O O O O O Ta Ta O O O Ta Ta O", "tags": "10000100011111010100010000011110100100011101110110011100100100010010101011121212111122212122221111112211112121212221212212112212111122222222112211111111111111", "positions_angstrom": [[5.329, 4.444, 10.162], [2.27, 1.735, 8.368], [4.449, 5.534, 6.17], [8.019, 7.15, 5.178], [8.524, 3.012, 6.402], [1.827, 4.398, 10.506], [5.318, 6.712, 5.429], [0.569, 9.319, 8.618], [6.514, 10.289, 7.668], [2.761, 0.695, 9.607], [0.763, 10.396, 12.145], [5.964, 8.816, 9.802], [9.84, 2.506, 12.452], [3.093, 0.335, 14.153], [6.81, 8.898, 8.485], [-0.254, 8.364, 15.303], [5.598, 1.404, 5.805], [8.347, 9.024, 9.088], [6.651, 0.181, 6.07], [6.735, 7.722, 7.375], [9.37, 0.597, 7.821], [3.654, 2.756, 12.232], [8.494, 4.187, 7.515], [1.124, 5.967, 8.293], [9.398, 8.479, 6.868], [2.342, 7.92, 7.146], [1.857, 1.486, 6.78], [9.334, 4.099, 10.085], [4.158, 1.13, 10.363], [10.057, 0.919, 12.468], [6.835, 3.006, 13.298], [7.057, 4.287, 8.215], [6.177, 8.903, 12.489], [2.818, 5.676, 6.076], [5.484, 4.293, 8.56], [-0.02, 5.685, 16.571], [4.62, 2.615, 6.303], [8.17, 0.663, 5.633], [8.886, 5.684, 7.098], [5.756, 8.041, 11.186], [0.132, 8.913, 12.356], [6.5, 6.609, 11.199], [1.88, 10.378, 6.548], [4.173, 7.892, 11.069], [9.83, 2.822, 10.884], [1.115, 5.729, 9.878], [4.791, 5.529, 7.765], [2.92, 7.177, 11.7], [4.267, 0.396, 12.964], [1.972, 9.331, 7.781], [1.638, 6.504, 6.827], [7.863, 4.406, 10.639], [0.632, 3.383, 12.961], [6.488, 5.0, 11.196], [9.27, 1.555, 6.498], [6.573, 7.714, 5.756], [10.068, 5.525, 10.297], [0.367, 1.914, 6.221], [4.869, 4.063, 5.57], [6.166, 1.933, 12.202], [4.868, 2.918, 7.904], [9.285, 6.987, 6.216], [3.149, 9.836, 8.773], [6.324, 4.442, 12.704], [9.59, 3.572, 8.543], [6.321, 9.27, 5.283], [4.643, 1.536, 11.853], [9.541, 9.507, 8.124], [1.65, 0.376, 10.815], [3.066, 2.214, 5.983], [1.748, 7.028, 10.59], [0.346, 6.641, 5.825], [4.79, 4.689, 18.361], [8.115, 4.891, 18.463], [9.914, 0.78, 18.925], [2.866, 0.974, 21.057], [6.381, 0.82, 18.9], [8.116, 10.065, 20.578], [4.795, 9.954, 18.534], [6.365, 7.66, 22.591], [10.113, 1.993, 17.171], [6.683, 3.636, 17.826], [9.872, 6.088, 18.957], [6.259, 1.95, 16.599], [9.866, 6.221, 21.068], [2.862, 4.847, 22.542], [8.119, 3.556, 22.164], [6.448, 0.243, 15.045], [4.617, 8.808, 22.162], [6.457, 8.788, 18.736], [1.117, 7.337, 20.776], [4.614, 2.092, 20.771], [4.616, 7.339, 20.773], [2.864, 10.097, 22.525], [8.0, 8.772, 16.838], [8.079, 10.092, 18.38], [4.71, 0.62, 16.934], [4.316, 3.02, 17.428], [8.193, 1.251, 16.983], [9.72, 8.827, 18.641], [9.864, 7.659, 22.591], [2.866, 6.22, 21.068], [2.868, 0.389, 18.834], [0.964, 4.757, 18.338], [4.263, 8.322, 17.528], [9.626, 3.599, 18.265], [6.365, 6.224, 21.065], [2.884, 1.674, 17.064], [9.87, 2.407, 22.584], [6.379, 2.876, 14.841], [8.116, 8.811, 22.163], [3.358, 5.693, 12.171], [8.121, 4.816, 20.585], [1.12, 2.091, 20.766], [1.111, 10.063, 20.578], [2.992, 1.626, 15.082], [6.368, 10.103, 22.534], [1.404, 8.03, 17.659], [4.621, 10.064, 20.579], [9.871, 4.849, 22.542], [0.987, 9.81, 18.498], [2.866, 2.404, 22.591], [6.335, 6.001, 18.972], [7.979, 6.246, 16.996], [4.612, 4.813, 20.585], [4.615, 3.556, 22.166], [1.482, 2.814, 18.043], [6.366, 4.85, 22.536], [2.936, 6.905, 16.884], [6.324, 7.45, 17.187], [9.661, 7.527, 17.067], [2.889, 5.787, 18.858], [8.114, 7.34, 20.774], [9.868, 0.972, 21.058], [6.366, 2.41, 22.587], [1.116, 8.807, 22.162], [6.366, 0.974, 21.059], [2.868, 7.657, 22.594], [9.865, 10.101, 22.533], [8.117, 2.091, 20.771], [2.009, 6.979, 15.144], [3.744, 9.548, 14.899], [1.119, 3.556, 22.164], [1.116, 4.812, 20.583], [4.819, 5.927, 16.854], [5.964, 7.902, 15.245], [0.124, 3.176, 15.6], [2.559, 4.418, 14.217], [2.446, 8.043, 12.937], [8.459, 2.878, 13.208], [5.573, 9.39, 14.263], [2.401, 4.075, 12.352], [1.692, 0.068, 13.469], [1.037, 0.499, 16.873], [0.151, 5.974, 13.655], [0.731, 7.748, 13.852], [0.937, 4.799, 15.106], [2.205, 4.904, 16.673]]}, "run_times": ["melt and quench of 2 cells with the learned potential PET-MAD, 64 runs (158 atoms): 1,997 to 5,531 s each on 4 vCPUs (AMD EPYC, Intel Xeon).", "r²SCAN relaxation, 128 runs (158 atoms): 118 to 1,079 s each on 16 vCPUs (AMD EPYC, Intel Xeon).", "HSE06 single point, 4 runs (158 atoms): 459 to 984 s each on 16 vCPUs (AMD EPYC, Intel Xeon)."]}